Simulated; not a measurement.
{"formula": "FrMnAtO6", "space_group": "P312", "property": "magnetocrystalline anisotropy and orbital moments", "method": {"name": "r²SCAN with spin–orbit coupling, in the projected form, by second variation", "program": "dft", "known_error": "On insulators with first-row d³ or high-spin d⁵ ions in our tests, it missed the measured anisotropy by up to 0.35 meV per magnetic atom. On eight of those in the DFT code, second variation missed by up to 0.13 meV, which was half of that crystal's measured value, and gave the wrong sign for one with a tiny anisotropy. r²SCAN has no unique form for spins that can tilt. On 60 random magnets with small cells, in the DFT code but with older PAW data and coarser k-meshes, the spin–orbit part in its multicollinear form, which we trust less, differed from the projected form's by a median of 21%, and had the other sign for 6. In the projected form, second variation came within 10% of self-consistent runs for 56 of the 58 of those that had both."}, "notes": ["These values belong to the calculated collinear order, which may well not be the real one, and another order would have others.", "With so heavy an element, second variation can be a third off a self-consistent result.", "The anisotropy is for 0 K, and includes the dipolar energy. We haven't tested the orbital moments against measurements.", "The remaining notes are on the crystal's structure and ground state.", "Nearly all the compounds of At and Fr from which the hull is built are copies of like elements' compounds, so a missing competing phase is likelier than usual.", "Spin–orbit coupling, left out unless a result names it, is strong in At. In our r²SCAN tests it raised four astatides' formation energies by 0.2 eV per At atom, lowered KAtF₄'s by as much, and narrowed the astatides' gaps by up to 0.9 eV.", "In our tests on oxides, the gap in r²SCAN with a U missed measured ones by 0.5 eV on average, and was about as often too wide as too narrow.", "r²SCAN+U can choose the wrong magnetic order, or give one to a crystal that really has none."], "structure": {"cell": {"a": 5.198, "c": 7.025}, "sites": [["Fr", "1a", 0, 0, 0], ["Mn", "1d", "1/3", "2/3", 0.5], ["At", "1f", "2/3", "1/3", 0.5], ["O", "6l", 0.3756, -0.0146, 0.6572]], "relaxed_in": "r²SCAN+U (U = 1.7 eV on Mn)", "starting_structure": "a guess, made by putting other elements into another crystal's structure, with its cell estimated from like compounds, by learned potentials and a fit to DFT's volumes"}, "values": {"anisotropy_constant_MJ_per_m3": 0.18, "anisotropy_energy_meV_per_magnetic_atom": 0.19, "easy_axis": "[−0.04 0 1]", "direction_is_clear_of_the_known_error": false, "orbital_moments_μB": {"spins along [−0.04 0 1]": {"Mn": -0.019}, "spins along [1 0 0.02]": {"Mn": -0.018}}}, "ground_state": {"method": "r²SCAN+U", "program": "dft", "energy_above_hull_meV_per_atom": 102, "magnetic_order": "antiferromagnetic"}, "notes_on_the_results": {"notes": ["In the calculated order, spins are opposed in 2/3 of the Mn–Mn pairs at 5.20 Å and in none at 7.02 Å. The real crystal's pattern can be another.", "Spin–orbit coupling is added to the collinear state by second variation. In r²SCAN the spin moments within atomic spheres are Mn ±2.44; O ±0.04 and 0.00 μB. This calculation leaves out the U, so its moments and gap differ from the ground state's. Without spin–orbit coupling, and on a rough k-mesh, the gap is about 1.3 eV.", "The easiest direction comes out as [−0.04 0 1]. Spins along [1 0 0.02] cost 0.187 meV per magnetic atom more, and along [120], the hardest, 0.188. The barrier between the first two is K = 0.183 MJ/m³, to within about 0.001 from the k-points and their smearing. In our tests on insulators semilocal functionals have missed by as much as this K, so which direction is easiest is in some doubt. The order has less symmetry than the crystal, and this is for the domain whose spins are reversed by the shortest step along [110] and kept by that along a.", "In meV per magnetic atom, the energy along [1 0 0.02] less that along [−0.04 0 1] is made of +0.190 from spin–orbit coupling in second variation and −0.003 from the dipolar fields between the atoms (without a sample's shape). Half the change in each element's spin–orbit energy is Fr −0.018, Mn +0.077, At +0.125, O +0.007. That splits what two elements cause together equally between them, and would add up to the first part if second order were exact.", "Orbital moments are means over a site's atoms, projected on orthogonalised (Löwdin) atomic orbitals, in second variation, and positive where parallel to the atom's spin.", "The dipolar part is summed over the spin density of the run without spin–orbit coupling. It leaves out each atom's field on itself, taking an atom to be all the points that lie nearest to it. With touching spheres as the atoms, it would be −0.002 meV per magnetic atom, in place of −0.003.", "In its projected form, r²SCAN sees the spin density only along the direction that is being tested, so a tilt of the spins away from that direction has no exchange field.", "The finest k-mesh has 360 points, with a smearing of 0.05 eV. The directions are compared by their free energies at that smearing. The PAW data and the cutoff, of 594 eV, are the defaults of the DFT code."]}, "run_times": {"this_property": ["r²SCAN single point (18 atoms, 45 k-points, spin-polarised): 39 s on 4 vCPUs (Intel Xeon).", "NumPy and SciPy, dipolar sum over the spin density: 14 s on 4 vCPUs (Intel Xeon).", "r²SCAN single point with force-theorem magnetic anisotropy, continued from the converged state (18 atoms, 45 k-points, 360-point k-mesh for the non-self-consistent bands, spin-polarised): 6.7 min on 4 vCPUs (Intel Xeon).", "Together these used 30 vCPU-minutes."]}}